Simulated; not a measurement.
{"formula": "Pb3SnTe4", "space_group": "P4/mmm", "property": "vacancy", "of": {"defect": "Te vacancy", "site": ["Te", "1d", 0.5, 0.5, 0.5], "charge": 0}, "method": {"name": "r²SCAN+rVV10 supercell, relaxed in a fixed cell", "program": "dft", "known_error": "In 25 pure metals the vacancy's energy was 0.3 eV from the measured one on average and up to 1.1 eV off, and five vacancies other than O's in compounds with a gap were 0.2 to 1.1 eV too low; no alloy or metallic compound was checked, and of magnetic compounds only two oxides, whose O vacancies were 0.3 and 0.9 eV too high."}, "notes": ["It is in a supercell of 64 atoms that repeats every 12.9 Å.", "In the compound the chemical potential of Te is at most its element's, and wherever it is lower, the vacancy costs less by as much.", "Only the neutral defect was calculated, though in a crystal with a gap a charged one may cost less.", "An element's sites are numbered in the order in which the structure lists them.", "The values leave out spin–orbit coupling.", "The remaining notes are on the crystal's structure and ground state.", "Without spin–orbit coupling, the gap in r²SCAN+rVV10 of a compound of Pb, Bi or Po can be far wider than the real one, as it is in PbTe and Bi₂Te₃.", "With spin–orbit coupling a gap in r²SCAN+rVV10 is usually too narrow, so it needn't be nearer the real one than the gap without."], "structure": {"cell": {"a": 4.563, "c": 12.904}, "sites": [["Pb", "1a", 0, 0, 0], ["Pb", "2h", 0.5, 0.5, 0.2508], ["Sn", "1b", 0, 0, 0.5], ["Te", "1c", 0.5, 0.5, 0], ["Te", "1d", 0.5, 0.5, 0.5], ["Te", "2g", 0, 0, 0.2534]], "relaxed_in": "r²SCAN+rVV10", "starting_structure": "a calculated one from the Materials Project"}, "values": {"formation_energy_with_its_atom_put_in_its_element_eV": 2.3, "the_same_with_no_atom_moved_eV": 2.62, "element_as": "trigonal Te (space group P3_121)", "change_of_net_moment_muB": 0.0}, "ground_state": {"method": "r²SCAN+rVV10", "program": "dft", "energy_above_hull_meV_per_atom": 5, "magnetic_order": "none"}, "notes_on_the_results": {"notes": ["Of the sites that DFT relaxed, the cheapest is Te2.", "Relaxing moves the nearest atoms: 2 Pb by 0.01 Å inwards on average; 4 Sn by between 0.56 Å inwards and 0.12 Å outwards. The only distance that shortens by 0.4 Å or more, to under 3.6 Å, is Sn–Sn, from 4.56 to 3.34 Å.", "The crystal's gap in r²SCAN+rVV10 is 0.51 eV, and the vacancy leaves no level deep in it, and no free electrons or holes. Its filled levels lie in the valence band or near it, so any electrons that it frees lie that low, which doesn't rule out a deep donor.", "The vacancy is set against the supercell relaxed without it, which lies 0.03 eV under the undistorted crystal. A learned potential (PET-OMat) gave DFT its first guesses. It also pushed the atoms around this vacancy to look for other minima, and the lowest that it reached in that way led DFT to the form that counts. Such a search can miss a still lower one. Also relaxed: Te3 from a pushed guess, 0.08 eV higher (its largest move is Pb's 0.48 Å); Te1 from a pushed guess, 0.13 eV higher (its largest move is Pb's 0.54 Å); Te3 from its first guess, 0.18 eV higher (its largest move is Pb's 0.64 Å); Te1 from its first guess, 0.23 eV higher; Te2 from its first guess, 0.25 eV higher."]}, "run_times": {"this_property": ["The learned potential PET-OMat, relaxations of a supercell with a vacancy (63 atoms, 3 defect positions): 45 s on 16 vCPUs (AMD EPYC).", "r²SCAN+rVV10 relaxation in a fixed cell, 3 runs (63 atoms, 9 k-points): from 34 s (5 steps) to 3.2 min (8 steps) on 16 vCPUs (AMD EPYC), summing to 6.5 min.", "r²SCAN+rVV10 relaxation in a fixed cell, 4 runs (9 k-points): from 6 s (63 atoms, 6 steps) to 7 s (63 atoms, 10 steps) on one H100 GPU, summing to 26 s.", "r²SCAN+rVV10 relaxation in a fixed cell, 2 runs (63 atoms, 9 k-points): 5.1 min (9 steps) and 8.4 min (11 steps) on 4 vCPUs (Intel Xeon).", "r²SCAN+rVV10 single point, 16 runs (63 atoms): from 16 s (9 k-points) to 2.2 min (9 k-points, spin-polarised) on 16 vCPUs, summing to 18 min.", "r²SCAN+rVV10 single point, 8 runs: from 4 s (63 atoms, 16 k-points) to 6 s (63 atoms, 9 k-points, spin-polarised) on one H100 GPU, summing to 36 s.", "r²SCAN+rVV10 single point (8 atoms, 72 k-points): 5 s on 4 vCPUs (Intel Xeon 6975P-C).", "Together these used 7.7 vCPU-hours and 62 s of an H100.", "Its runs, timed or not, include those on the perfect crystal, but not any shared ones behind its element's energy."]}}